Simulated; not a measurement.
{"formula": "TaRuZn", "space_group": "Cmcm", "property": "optical response and colour of a metal", "method": {"name": "r²SCAN", "program": "dft", "known_error": "In our tests on 21 metals, its reflectance near 633 nm missed the measured one by 4 percentage points in the median, but by 19 to 28 in copper, TiN and AuAl₂, and in an earlier test by 38 in VN."}, "notes": ["The spectrum is that of independent particles, without local fields or spin–orbit coupling. The free electrons' damping isn't calculated, but taken as 0.1 eV. The transitions between bands are smeared by 0.1 eV, and their lifetimes, which would smooth peaks and dips, are left out.", "A reflectance is a flat surface's at normal incidence, and the colour is that of its mirror reflection in daylight. They and ε are means over polarisations. The film is free-standing and has that mean ε, and the sunlight is AM1.5G. The sphere is far smaller than the wavelength, and a value for a range is a mean over photon energy. The dip is the lowest clear local minimum from 390 to 750 nm, and its place is only rough.", "The lowest plasmon is taken as the first energy at which ε₁ rises through zero with an ε₂ under 2, or under 5 if that zero is sharp. The strongest peak of energy loss can lie far higher. Over 8 eV ε₁ often grazes zero, so the plasmon can be many eV wide, and another zero could have counted. Its energy hasn't been tested against measurement."], "values": {"unscreened_plasma_energy_of_free_electrons_eV": 5.04, "least_unscreened_plasma_energy_over_polarisations_eV": 3.31, "polarisation_of_plasmon_and_onset": "along a", "lowest_plasmon_eV": 16.68, "interband_onset_eV": null, "reflectance_percent": {"450 nm": 49, "550 nm": 47, "633 nm": 46, "650 nm": 45}, "permittivity_at_633_nm": {"ε1": 9.4, "ε2": 18}, "dip_in_reflectance": {"wavelength_nm": 670, "reflectance_percent": 45}, "interband_ε2": {"0.5 eV": 16, "0.75 eV": 29, "1 eV": 23, "1.25 eV": 17, "1.5 eV": 19, "2 eV": 17, "3 eV": 21, "5 eV": 13}, "colour_CIELAB": {"L*": 74, "a*": 0, "b*": -2, "C*": 3}, "sunlight_absorbed_by_an_opaque_piece_percent": 46, "daylight_through_a_10_nm_film_percent": 23, "width_of_hyperbolic_range_eV": 0.0, "absorption_of_a_small_sphere_in_water_um2_per_um3": {"400 to 700 nm": 9.9, "700 to 1350 nm": 6.1}, "mean_interband_ε2_from_800_to_2500_nm": 22}, "structure": {"cell": {"a": 4.186, "b": 8.831, "c": 5.016}, "sites": [["Ta", "4c", 0, 0.2821, 0.25], ["Ru", "4c", 0, 0.6045, 0.25], ["Zn", "4a", 0, 0, 0]], "relaxed_in": "r²SCAN", "starting_structure": "a calculated one from the Alexandria database"}, "ground_state": {"method": "r²SCAN", "program": "dft", "energy_above_hull_meV_per_atom": 78, "magnetic_order": "none"}, "notes_on_the_results": {"notes": ["The free electrons' plasma energy is 5.04 eV (6.3 along a, 3.3 along b and 5.1 along c). The plasmon is given for light polarised along a, where the crystal conducts best. That polarisation's ε₁ first rises through zero at 1.70 eV, but with an ε₂ of 12 that is too damped to count as a plasmon. The lowest zero that is sharp, or has little loss, is the plasmon at 16.68 eV.", "Up to 8 eV, the mean ε₂ of the transitions between bands has local peaks of 30 at 0.8 eV and 21 at 3.0 eV. For light polarised along a, the ε₂ of the transitions between bands is already over 1 at 0.3 eV, the lowest energy that is looked at, so no onset is given. A clear window, in which it stays under 1 just above the plasmon, is looked for only where the plasmon lies under 5 eV.", "At 633 nm, depending on the polarisation, it reflects 42% along a, 51% along b and 45% along c, a contrast of 10 points by the unrounded values.", "The absorption of a small sphere of it in water has no strong, clear peak between 0.5 and 5 eV, but rises to 41 μm² per μm³ by 5 eV. The sphere's plasmon needs ε₁ near −3.5 and a small ε₂.", "From 0.49 eV to 1.70 eV, ε₁ is negative for one polarisation and positive for another, and that is the widest of several such stretches. But to count as hyperbolic it has to be larger in size than ε₂ in both, and no such range is 0.05 eV wide. Within that stretch it comes nearest at 1.29 eV, where ε is −12 + 16i along a, 14 + 20i along b and 5.8 + 18i along c."]}, "run_times": {"this_property": ["r²SCAN single point with independent-particle optics (6 atoms, 672 k-points, 336-point k-mesh for the optics, 91 bands, k·p interpolation between the k-points): 86 s on 4 vCPUs (AMD EPYC)."]}}